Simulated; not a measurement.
{"formula": "CsTl2Bi", "space_group": "Pmmn", "property": "Bader charges", "method": {"name": "r²SCAN+rVV10, with Bader's analysis of the density", "program": "our DFT code", "known_error": "In our tests on over 100 crystals, our DFT code's and VASP's mean charges of an element differed by 0.01 e in the median, and by about 0.3 e at most, in perchlorates, where our DFT code's match a calculation with all the electrons."}, "notes": ["A Bader charge is not an oxidation state: in a salt it's usually smaller, and in an alloy it also counts how the atoms share the space.", "Our own script averages the atoms' charges, and gives any maximum of the density on a bond between two like atoms of a non-metal or metalloid to those atoms.", "Electrons between the atoms, as in an electride, count as an atom's unless the density has a maximum there.", "The values leave out spin–orbit coupling."], "structure": {"origin_choice": 2, "cell": {"a": 5.384, "b": 7.247, "c": 8.015}, "sites": [["Cs", "2a", 0.25, 0.25, 0.0743], ["Tl", "4e", 0.25, 0.5163, 0.6564], ["Bi", "2b", 0.25, 0.75, 0.3173]], "relaxed_in": "r²SCAN+rVV10", "starting_structure": "a calculated one from the Alexandria database"}, "values": {"mean_charges_e": {"Cs": 0.69, "Tl": -0.04, "Bi": -0.61}, "mean_basin_volumes_Å3": {"Cs": 40.1, "Tl": 36.1, "Bi": 44.0}}, "ground_state": {"method": "r²SCAN+rVV10", "program": "our DFT code", "energy_above_hull_meV_per_atom": 34, "magnetic_order": "none"}, "notes_on_the_results": {"notes": ["The remaining notes are on the crystal's structure and ground state.", "The crystal lies 34 meV per atom above another structure of this formula, one built by analogy with a form of CsTl₂In, in space group P2_1/m."]}, "run_times": {"this_property": ["Our DFT code, r²SCAN+rVV10 single point with Bader charges (8 atoms, 280 k-points): 15 s on 16 vCPUs (Intel Xeon)."]}}